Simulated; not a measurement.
{"formula": "LaYPd4", "space_group": "Cmcm", "property": "optical response and colour of a metal", "method": {"name": "r²SCAN", "program": "dft", "known_error": "In our tests on 21 metals, its reflectance near 633 nm missed the measured one by 4 percentage points in the median, but by 19 to 28 in copper, TiN and AuAl₂, and in an earlier test by 38 in VN."}, "notes": ["The spectrum is that of independent particles, without local fields or spin–orbit coupling. The free electrons' damping isn't calculated, but taken as 0.1 eV. The transitions between bands are smeared by 0.1 eV, and their lifetimes, which would smooth peaks and dips, are left out.", "A reflectance is a flat surface's at normal incidence, and the colour is that of its mirror reflection in daylight. They and ε are means over polarisations. The film is free-standing and has that mean ε, and the sunlight is AM1.5G. The sphere is far smaller than the wavelength, and a value for a range is a mean over photon energy.", "r²SCAN misplaces the f levels of La, so the transitions from or to them are unreliable.", "The lowest plasmon is taken as the first energy at which ε₁ rises through zero with an ε₂ under 2, or under 5 if that zero is sharp. The strongest peak of energy loss can lie far higher. Over 8 eV ε₁ often grazes zero, so the plasmon can be many eV wide, and another zero could have counted. Its energy hasn't been tested against measurement."], "values": {"unscreened_plasma_energy_of_free_electrons_eV": 2.92, "least_unscreened_plasma_energy_over_polarisations_eV": 2.56, "polarisation_of_plasmon_and_onset": "along c", "lowest_plasmon_eV": 10.12, "interband_onset_eV": null, "reflectance_percent": {"450 nm": 46, "550 nm": 46, "633 nm": 45, "650 nm": 45}, "permittivity_at_633_nm": {"ε1": 5.4, "ε2": 16}, "interband_ε2": {"0.5 eV": 47, "0.75 eV": 44, "1 eV": 33, "1.25 eV": 20, "1.5 eV": 14, "2 eV": 15, "3 eV": 14, "5 eV": 8.8}, "colour_CIELAB": {"L*": 73, "a*": 0, "b*": -1, "C*": 1}, "sunlight_absorbed_by_an_opaque_piece_percent": 49, "daylight_through_a_10_nm_film_percent": 28, "width_of_hyperbolic_range_eV": 0.0, "absorption_of_a_small_sphere_in_water_um2_per_um3": {"400 to 700 nm": 14, "700 to 1350 nm": 7.0}, "mean_interband_ε2_from_800_to_2500_nm": 31}, "structure": {"cell": {"a": 4.242, "b": 19.569, "c": 5.869}, "sites": [["La", "4c", 0, 0.4198, 0.25], ["Y", "4c", 0, 0.7251, 0.25], ["Pd", "4a", 0, 0, 0], ["Pd", "4c", 0, 0.5749, 0.25], ["Pd", "8f", 0, 0.1489, 0.0187]], "relaxed_in": "r²SCAN", "starting_structure": "a calculated one from the Alexandria database"}, "ground_state": {"method": "r²SCAN", "program": "dft", "energy_above_hull_meV_per_atom": 33, "magnetic_order": "none"}, "notes_on_the_results": {"notes": ["The free electrons' plasma energy is 2.92 eV (2.8 along a, 2.6 along b and 3.4 along c). The plasmon is given for light polarised along c, where the crystal conducts best. That polarisation's ε₁ first rises through zero at 0.58 eV, but with an ε₂ of 38 that is too damped to count as a plasmon. The lowest zero that is sharp, or has little loss, is the plasmon at 10.12 eV.", "For light polarised along c, the ε₂ of the transitions between bands is already over 1 at 0.3 eV, the lowest energy that is looked at, so no onset is given. A clear window, in which it stays under 1 just above the plasmon, is looked for only where the plasmon lies under 5 eV.", "At 633 nm, depending on the polarisation, it reflects 42% along a, 47% along b and 46% along c, a contrast of 5 points.", "The absorption of a small sphere of it in water has no strong, clear peak between 0.5 and 5 eV, but rises to 60 μm² per μm³ by 5 eV. The sphere's plasmon needs ε₁ near −3.5 and a small ε₂.", "From 3.47 eV to 4.24 eV, ε₁ is negative for one polarisation and positive for another, and that is the widest of several such stretches. But to count as hyperbolic it has to be larger in size than ε₂ in both, and no such range is 0.05 eV wide. Within that stretch it comes nearest at 3.64 eV, where ε is 0.45 + 16i along a, 2.0 + 14i along b and −1.5 + 12i along c."]}, "run_times": {"this_property": ["r²SCAN single point with independent-particle optics (12 atoms, 280 k-points, 140-point k-mesh for the optics, 240 bands, k·p interpolation between the k-points): 3.8 min on 4 vCPUs (AMD EPYC)."]}}